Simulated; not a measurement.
{"property": "capture of carriers at a defect's level", "host": "zinc-blende BAs", "formula": "BAs", "space_group": "F-43m", "defect": "a vacancy of B", "symbol": "v_B", "level": "(-2/-3)", "series": ["Capture at the levels of v_B in zinc-blende BAs", "Capture at the (-2/-3) level of v_B in zinc-blende BAs, alone and with a neighbouring defect", "Capture at the (-2/-3) level of defects on a site of B in zinc-blende BAs", "Capture at the (-2/-3) level of a vacancy on a cation's site, in several hosts"], "method": "Every value is calculated by DFT, and not measured, in our plane-wave PAW DFT code. Each is under its method's name: the screened hybrid HSE06; DD-r²SCAN, which is r²SCAN with a share of 1/ε∞ = 0.107 of unscreened exact exchange; the middle-range hybrid HISS; or plain r²SCAN, whose gap is too narrow. The cell has 216 sites, on r²SCAN's lattice, with a shifted 2×2×2 k-mesh and smooth cutoffs centred on 300 eV (HSE06 and HISS) and 360 eV (DD-r²SCAN and r²SCAN). The defect's runs and the band edges take large frozen cores for As. Each charge's start came from a search of many sites, shapes and spins in r²SCAN and HSE06, on an earlier build. HSE06 relaxed those starts. To find two states that a downhill path joins, one charge's structure is then given the other charge and relaxed. Each method relaxed both states at those spins, and followed each along the line through the minima, with closed shells kept unpolarised. Lower electronic states were searched for at both minima's structures, and not at the other points. The points take a looser SCF tolerance than the default, which moved a test's energy by under 0.2 meV. Where the carrier leaves its orbital on the defect, the difference of the two curves is extended as a straight line. Levels have Kumagai and Oba's correction (Phys. Rev. B 89, 195205), and count from that method's own band edges. The ions beyond the cell are added, as a second vibration that a point charge displaces, to the relaxation energies, Huang–Rhys factors, light, barriers and cross-sections. Cross-sections follow Alkauskas, Yan and Van de Walle (Phys. Rev. B 90, 075202), on each method's anharmonic curves. All take HSE06's electron–phonon coupling with the bands within 26 meV of the edge, uncorrected for the cell's charge, and a point charge's Sommerfeld factor at HSE06's harmonic mean mass. That analysis is by our own code. There is no spin–orbit coupling, dispersion term, vibrational entropy or narrowing of the gap by vibrations.", "lab_check": {"result": "This kind missed most of the marks that were set before it was compared with measurements. Only its levels passed. The figures are HSE06's, mostly for Si, Ge and GaN, and no gate oxide or silicon nitride was checked.", "levels": "Passed in HSE06 and DD-r²SCAN, and missed in the other two. 55 of 57 were found, and missed by 0.13 eV on average (10% of the gap), and by up to 0.67. DD-r²SCAN's missed by 0.13, HISS's by 0.18 and r²SCAN's by 0.28. Differences within a host missed by 0.14 eV, which is 90% of their mean size, though those over 0.2 eV had the right sign in 93% of pairs. The only three in oxides (Ga₂O₃ and ZnO) were all about 0.4 eV too shallow (34 to 71% of their depth). HSE06's gaps of GaN and AlN are 8% too narrow, and the other hybrids' 5 to 16% too wide. Oxides' gaps may be further off.", "relaxation_energies": "Missed. 20 were too large by 0.17 eV on average (53% of the measured mean), as an offset and not a factor, and the other hybrids' were larger still. In GaN about 0.07 eV of that comes from how the measured ones are defined. Changes within a host were good to 28%, and those over 0.1 eV had the right sign in 96% of pairs. Ten phonon energies were 37% too low, largely as they leave out the ions beyond the cell.", "light": "Missed. All 16 energies were too low, by 0.45 eV on average (17%; DD-r²SCAN's missed by 12% and HISS's by 11%) and by up to 1.3 in ZnO, though changes over 0.2 eV within a host all had the right sign. Ten widths in GaN were within 11% on average, but their order was unreliable.", "cross_sections": "Missed badly. 30 of 44 got a value. The 16 that release under three times their relaxation energy were off by a median factor of 10, and by up to 10⁵. The other 14 were off by a median factor of about 6,000, and by up to 10¹⁰ or more, nearly all too low, as were all 7 at attractive centres.", "barriers": "Missed. The cross-sections' own had a value for only 11, which missed by 0.02 eV on average, or as much as their size. Of the 16 classical barriers on the curves, 8 were under 0.1 eV, and the rest were 0.12 to 2.3 eV. So a high barrier or a small cross-section here doesn't show that the real capture is slow."}, "known_error": "A random sample, of 69 levels of 25 defects, was repeated in HSE06 in a cell about twice as large, at one k-point. In gaps over 2 eV the levels moved by 0.3% of the gap on average, the relaxation energies by 1.5% of their mean and the barriers by 5% of theirs. In narrower gaps those were 1.3%, 7% and 27%, the last mostly in a few cases. Cross-sections typically moved under twofold, but at worst by over 10⁵ (in Ge). By the later, fuller set of those repeats, about one in nine distances between the minima, and one in seven Huang–Rhys factors, moved by 10% or more. Searching 26 crossings in all coordinates changed their barriers by about 20% of their mean, and lowered 5 by over 0.1 eV. In a small cell, VASP's HSE06 repeated 172 sums of the two relaxation energies to 0.3% of their mean in the wider gaps, and to 0.5% in the narrower. In one more it ended in another electronic state, and was 55% higher. A barrier that rests on an extended curve is rough. Searching 61 defects again, with three times the random moves, found a lower state at 7 of their 183 stable charges (4%).", "definitions": "Q is the mass-weighted distance along the straight line from the higher charge's minimum (x = 0) to the lower's (x = 1). A charge's relaxation energy is its energy at the other's structure above its own minimum. Its phonon energy is from the cell's curvature along Q about that minimum, and its Huang–Rhys factor counts the phonons in its relaxation. A barrier on the curves is the least classical energy at which the two states meet, with the carrier at its band's edge. Tunnelling or a crossing off the line can make a real activation energy far lower, and a repulsive centre's field adds to it. Marcus's is (released − λ)²/4λ, for the mean relaxation energy λ, where the two are within twofold. A capture is inverted if it releases more than the final charge's relaxation energy. Light's energies are vertical ones, between the level and that band's edge. They're given where they lie in the gap and both charges keep the carrier on the defect, and don't show that it glows. A width is at half height, for a Gaussian. It takes one vibration along the line for all those in the cell, and so is narrower than they would give wherever soft and stiff ones both take part. A cross-section is for direct capture by many phonons alone, into one final structure, and is the coefficient over √(3kT/m), with the density-of-states mass. It leaves out capture through excited or hydrogen-like states, other vibrations, Auger capture and light, so a real one can be far larger. The carrier is taken to be in its band, though many oxides trap holes by themselves. A host's atom between the sites, with an empty site beside it, has sometimes just swung aside by about 1 Å, with its bonds whole. A small v is a vacancy.", "notes_with_values_in_HSE06_unless_they_name_another_method": ["Some of these results are doubtful; see the notes after them."], "band_gap_eV": {"HSE06": 1.83, "DD-r²SCAN": 1.88, "HISS": 2.15, "r²SCAN": 1.38}, "level_above_valence_band_eV": {"HSE06": 1.54, "DD-r²SCAN": 1.54, "HISS": 1.76, "r²SCAN": 1.31}, "distance_between_the_minima_u½Å": {"HSE06": 1.41, "DD-r²SCAN": 1.39, "HISS": 1.29, "r²SCAN": 1.2}, "longest_move_of_an_atom_Å": {"HSE06": 0.08, "DD-r²SCAN": 0.08, "HISS": 0.05, "r²SCAN": 0.05}, "states": [{"charge": -2, "net_spin_μB": 1, "structure_in_HSE06": "A 4-fold site of B is empty.", "relaxation_energy_eV": {"HSE06": 0.12, "DD-r²SCAN": 0.11, "HISS": 0.14, "r²SCAN": 0.09}, "phonon_energy_meV": {"HSE06": 23, "DD-r²SCAN": 23, "HISS": 26, "r²SCAN": 23}, "Huang_Rhys_factor": {"HSE06": 5.1, "DD-r²SCAN": 4.7, "HISS": 5.3, "r²SCAN": 3.7}}, {"charge": -3, "net_spin_μB": 0, "structure_in_HSE06": "A 4-fold site of B is empty.", "relaxation_energy_eV": {"HSE06": 0.13, "DD-r²SCAN": 0.13, "HISS": 0.13, "r²SCAN": 0.09}, "phonon_energy_meV": {"HSE06": 23, "DD-r²SCAN": 23, "HISS": 26, "r²SCAN": 23}, "Huang_Rhys_factor": {"HSE06": 5.5, "DD-r²SCAN": 5.4, "HISS": 5.1, "r²SCAN": 3.9}}], "electron_capture": {"reaction": "v_B(-2) + e⁻ → v_B(-3)", "centre": "repulsive", "energy_released_eV": {"HSE06": 0.28, "DD-r²SCAN": 0.34, "HISS": 0.39, "r²SCAN": 0.07}, "barrier_on_the_curves_eV": {"HSE06": 0.05, "DD-r²SCAN": 0.09, "HISS": 0.14, "r²SCAN": 0.0}, "Marcus's_barrier_eV": {"HSE06": 0.05, "DD-r²SCAN": 0.1, "HISS": 0.12, "r²SCAN": 0.0}, "emitted_light_eV": {"HSE06": 0.16, "DD-r²SCAN": 0.21, "HISS": 0.26}, "its_width_at_0_K_eV": {"DD-r²SCAN": 0.13, "HISS": 0.14}, "absorbed_light_that_frees_the_carrier_eV": {"HSE06": 0.4, "DD-r²SCAN": 0.45, "HISS": 0.53, "r²SCAN": 0.15}, "direct_multiphonon_cross_section_at_300_K_cm²": {"HSE06": 9e-20, "DD-r²SCAN": 4.3e-20, "HISS": 1.4e-20}, "its_range_among_the_hybrids_in_decades": 0.8, "in_HSE06": {"coupling_eV_per_u½Å": 0.015, "coupling_taken_at": "v_B(-2)", "Sommerfeld_factor_at_300_K": 0.00043, "coefficient_at_300_K_cm³_per_s": 1.8e-12, "cross_section_cm²": {"150 K": 4.2e-21, "450 K": 3.6e-19}, "its_activation_energy_near_300_K_eV": 0.1}}, "hole_capture": {"reaction": "v_B(-3) + h⁺ → v_B(-2)", "centre": "attractive", "energy_released_eV": {"HSE06": 1.54, "DD-r²SCAN": 1.54, "HISS": 1.76, "r²SCAN": 1.31}, "barrier_rests_on_an_extended_curve_in": "HSE06, DD-r²SCAN, HISS and r²SCAN", "barrier_on_the_curves_eV": {"HSE06": "over 2.5", "DD-r²SCAN": "over 2.5", "HISS": "over 2.5", "r²SCAN": "over 2.5"}, "Marcus's_barrier_eV": {"HSE06": "over 2.5", "DD-r²SCAN": "over 2.5", "HISS": "over 2.5", "r²SCAN": "over 2.5"}, "emitted_light_eV": {"HSE06": 1.42, "DD-r²SCAN": 1.43, "HISS": 1.62, "r²SCAN": 1.22}, "its_width_at_0_K_eV": {"HISS": 0.14, "r²SCAN": 0.1}, "absorbed_light_that_frees_the_carrier_eV": {"HSE06": 1.67, "DD-r²SCAN": 1.67, "HISS": 1.89}, "doubts_on_the_cross_section": "In HSE06 the capture releases over three times its relaxation energy, where one vibration gives far too little, and other routes usually take over. An attractive centre often captures much faster through its hydrogen-like states.", "direct_multiphonon_cross_section_at_300_K_cm²": {"HSE06": "under 1e-24", "DD-r²SCAN": "under 1e-24", "HISS": "under 1e-24", "r²SCAN": "under 1e-24"}, "in_HSE06": {"coupling_eV_per_u½Å": 0.025, "coupling_taken_at": "v_B(-2)", "Sommerfeld_factor_at_300_K": 25.0}}, "agreement_between_methods": {"the_level_lies": {"in the gap's upper half": "HSE06, DD-r²SCAN, HISS and r²SCAN"}, "the_lower_barrier_on_the_curves_is": {"the electron's": "HSE06, DD-r²SCAN, HISS and r²SCAN"}, "the_electron's_capture_is": {"inverted": "HSE06, DD-r²SCAN and HISS", "not inverted": "r²SCAN"}, "the_hole's_capture_is": {"inverted": "HSE06, DD-r²SCAN, HISS and r²SCAN"}, "range_of_λ_among_the_hybrids_as_percent_of_its_mean": 15}, "atoms_in_HSE06": {"orbital_that_takes_the_carrier": "By Löwdin's projections at x = 0.5 and one k-point, which can make like atoms differ, it has 28% on As2 (mostly p) and 27% on As1 (mostly p), and 7% on the half of the atoms that is furthest from the defect.", "bonds_and_near_distances_that_change_most_Å_from_-2_to_-3": ["As2–As1 3.169 → 3.227", "As2–As3 3.285 → 3.227", "As4–As1 3.285 → 3.228", "B1–As5 2.089 → 2.054", "B2–As6 2.089 → 2.054", "B1–As1 2.107 → 2.076", "B2–As2 2.107 → 2.076", "As6–B4 2.085 → 2.070", "As5–B3 2.085 → 2.070"], "shortest_distances_between_a_vacancy's_neighbours_Å": ["As–As 3.17 → 3.23 (3.38 in the perfect crystal)", "As–As 3.28 → 3.23 (3.38 in the perfect crystal)", "As–As 3.28 → 3.23 (3.38 in the perfect crystal)", "As–As 3.28 → 3.23 (3.38 in the perfect crystal)", "As–As 3.28 → 3.23 (3.38 in the perfect crystal)", "As–As 3.28 → 3.23 (3.38 in the perfect crystal)"], "columns": "atom | place at x = 0, in Å from the defect's middle | move to x = 1, in Å | moments at x = 0 and 1, in μB", "nearest_atoms": ["As1 | -1.12 1.21 -1.12 | -0.02 -0.07 -0.02 | 0.25 0.00", "As2 | 1.12 1.21 1.12 | 0.02 -0.07 0.02 | 0.25 0.00", "As3 | -1.16 -1.15 1.16 | 0.02 0.01 -0.02 | 0.02 0.00", "As4 | 1.16 -1.15 -1.16 | -0.02 0.01 0.02 | 0.02 0.00", "B1 | -2.34 0.01 -2.34 | -0.04 0.03 -0.04 | 0.04 0.00", "B2 | 2.34 0.01 2.34 | 0.04 0.03 0.04 | 0.04 0.00", "As5 | -3.56 1.19 -3.56 | -0.03 0.00 -0.03 | 0.03 0.00", "As6 | 3.56 1.19 3.56 | 0.03 0.00 0.03 | 0.03 0.00", "B3 | -4.77 0.00 -4.77 | -0.02 0.01 -0.02 | 0.01 0.00", "B4 | 4.77 0.00 4.77 | 0.02 0.01 0.02 | 0.01 0.00"]}, "curves_in_HSE06": {"columns": "x | Q in u½Å | the cell's energy in eV above its own minimum, of v_B(-2) | of v_B(-3). Brackets mark a point that the curve leaves out, as one charge's electrons are changing their state there or before it, and a dash one that wasn't obtained.", "points": ["-4.65 | -6.57 | 2.586 | 3.679", "-3.38 | -4.77 | 1.392 | 2.292", "-2.20 | -3.10 | 0.596 | 1.254", "-1.06 | -1.50 | 0.140 | 0.532", "0.00 | 0.00 | 0.000 | 0.127", "0.25 | 0.35 | 0.008 | 0.072", "0.50 | 0.71 | 0.031 | 0.032", "0.75 | 1.06 | 0.070 | 0.008", "1.00 | 1.41 | (0.117) | 0.000", "2.04 | 2.89 | (0.259) | 0.142", "3.14 | 4.44 | – | 0.603", "4.25 | 6.01 | – | 1.402", "5.42 | 7.66 | – | 2.601"]}, "repeats": {"HSE06_in_64_sites_at_one_k_point": {"level_above_valence_band_eV": 1.66, "distance_u½Å": 1.14, "relaxation_energies_eV": [0.12, 0.12], "barriers_eV": {"electron": 0.0, "hole": "over 2.5"}, "sum_of_that_cell's_own_two_relaxation_energies_at_those_structures_eV": {"HSE06 in our DFT code": 0.245, "HSE06 in VASP 6.6.1, at 600 eV": 0.246}}}, "host_crystal": {"primitive_cell_Å": ["2.3922 -2.3922 0.0000", "-2.3922 0.0000 -2.3922", "2.3922 2.3922 0.0000"], "supercell_matrix": [[-3, 0, 3], [-3, 0, -3], [-3, -6, -3]], "nearest_image_Å": 14.4, "means_over_directions_in_r²SCAN": {"optical_permittivity": 9.33, "static_permittivity": 9.39, "mean_longitudinal_optical_phonon_meV": 87}, "masses_of_one_band_and_valley_in_HSE06": {"electron": {"density_of_states": 0.35, "harmonic_mean": 0.28}, "hole": {"density_of_states": 0.47, "harmonic_mean": 0.22}}}, "notes_on_the_results": {"notes_with_values_in_HSE06_unless_they_name_another_method": ["In HSE06 and DD-r²SCAN the carrier changes its orbital on the defect between the minima. The curves keep to one orbital, so barriers beyond that change are less sure."]}, "run_times": ["HSE06 relaxation and search for lower electronic states in our DFT code, 3 runs (215 atoms): 22 to 78 s each on one H200.", "HSE06 in our DFT code: both charges' relaxations, the points of both curves, and the searches for lower electronic states, 2 runs (63 to 215 atoms): 91 to 227 s each on one H200.", "HSE06 relaxation of the perfect supercell, and band edges in the primitive cell, in our DFT code, 2 runs (64 to 216 atoms): 9 to 12 s each on one H200.", "HSE06 electron–phonon couplings with the band edges in our DFT code (215 atoms): 169 s on one H200.", "DD-r²SCAN in our DFT code: both charges' relaxations, the points of both curves, and the searches for lower electronic states (215 atoms): 335 s on one H200.", "DD-r²SCAN relaxation of the perfect supercell, and band edges in the primitive cell, in our DFT code (216 atoms): 22 s on one H200.", "HISS in our DFT code: both charges' relaxations, the points of both curves, and the searches for lower electronic states (215 atoms): 265 s on one H200.", "HISS relaxation of the perfect supercell, and band edges in the primitive cell, in our DFT code (216 atoms): 29 s on one H200.", "r²SCAN in our DFT code: both charges' relaxations, the points of both curves, and the searches for lower electronic states (215 atoms): 1,331 s on 32 vCPUs (AMD EPYC).", "r²SCAN relaxation of the perfect supercell, and band edges in the primitive cell, in our DFT code (216 atoms): 34 s on 32 vCPUs (AMD EPYC)."]}